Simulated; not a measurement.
{"molecule": "SnMeI2", "what": "The cross section and rate for the ionisation of diiodo(methyl)tin by electrons, with its polarisability, in the gas", "formula": "CH3I2Sn", "ligands": {"Me": "methyl"}, "about": "Each species is calculated as one molecule in vacuum, in its lowest form found. Molecules are chosen to fill series, and some have never been made.", "series": ["The ions of MMeI2, in the gas", "The ions of SnI2X, in the gas", "The ions of SnMeX2, in the gas", "The ions of SnMeₙI2, in the gas", "The ions of SnMe₃₋ₙIₙ, in the gas", "The ions of SnMeIₙ, in the gas"], "method": {"structure": "The lowest form found of the neutral, a doublet, from starts that the learned potential OrbMol-v2 proposed. It was relaxed in ωB97X-D3(BJ), in PySCF.", "cross_section": "The binary-encounter-Bethe (BEB) model of Kim and Rudd (Phys. Rev. A 50, 3954), a formula with no fitted constant, on the binding and kinetic energies of Hartree–Fock orbitals from PySCF 2.15.1. Those are in def2-TZVP. The level with the largest share (90%) of the orbital that ωB97X-D3(BJ)'s ion lacks is moved to ωB97M-V's vertical ionisation energy, as is any that lies above that, and the others keep Hartree–Fock's energies, which are often too deep. The rates depend strongly on those levels, so they're rougher than the peak. It's the total over all the ions that a collision gives, but leaves out excitation followed by autoionisation. Orbitals of like energies are listed together. Atoms beyond Ne have that basis uncontracted, and SBKJC core potentials, after Huo and Kim (Chem. Phys. Lett. 319, 576). Ionisation from those cores is left out.", "on_G₀W₀'s_levels": "The same sum, on ωB97X-D3(BJ)'s orbitals in that basis, with their binding energies from PySCF's G₀W₀ (density-fitted, by analytic continuation), and with no level moved. Each estimates a band of the photoelectron spectrum, without spin–orbit coupling, though beyond about 20 eV a real band often breaks up into satellites. Levels that DFT puts deeper than 40 eV only keep DFT's energies, and are marked so. A level's make-up is Löwdin's, in the free atoms' orbitals. Each spin has levels of its own, which only roughly stand for the ion's multiplets.", "dipole_and_polarisability": "ωB97M-V without its VV10 term, in PySCF, with all electrons in x2c-TZVPPall and diffuse functions. The polarisability is the electronic part alone, from the dipole in small static fields."}, "checks_against_measurements": ["On 13 measured peak cross sections of main-group molecules (etchants, CO2 and halides of Si, Ga, Ge and Sn), BEB on Hartree–Fock's levels is off by a mean of 1.54 Å² (20.6%), and it misses the limits that were set beforehand (20% in values, 50% in their differences, and 85% of those with the right sign). Its mean signed error is -9.8%, and its largest is 3.71 Å². Its differences between related molecules are 38% off, and 10 of the 11 that are clearly not zero have the right sign. On those 13, BEB on G₀W₀'s levels is off by 22.7%, and misses the limits too. On 7 more (alcohols, oxides of nitrogen and C2H2), which are too few to judge, the two are off by 12.5% and 20.6%, or 16.1% and 19.5% with a rough value for SiMe4.", "The rates, and the cross sections away from the peak, aren't checked.", "On 240 measured photoelectron bands up to 20 eV, of 50 small closed-shell molecules with no metal (matched in order), G₀W₀ is off by a mean of 0.24 eV (1.6%) and at most 1.0 eV, which passes the limit of 3% that was set beforehand. On 58 measured first bands of closed shells, many with heavy atoms, G₀W₀ is off by a mean of 0.15 eV (1.3%) and at most 0.5 eV, which passes the limit of 3% that was set beforehand. Radicals' aren't checked.", "On 16 measured polarisabilities (of hydrides, halides, three metallocenes and OsO4), ωB97M-V is off by a mean of 0.31 Å³ (3.6%), which passes the limit of 6% that was set beforehand, as do its trends. It had no case like this one, so this counts as unchecked."], "vertical_ionisation_energy_eV": {"ωB97M-V": 8.03, "PBE0-D3(BJ)": 7.91, "r²SCAN-D4": 7.9, "B2GP-PLYP-D3(BJ)": 7.87, "CCSD(T)": 7.88}, "Hartree–Fock_orbitals_[binding_eV,kinetic_eV,electrons]": [[8.8, 14.7, 1, "moved to the ionisation energy"], [10.0, 13.3, 3], [10.1, 15.6, 1], [10.3, 13.7, 2], [10.6, 11.9, 1], [11.1, 11.4, 1], [11.4, 13.0, 1], [11.6, 15.3, 1], [11.9, 13.0, 1], [12.2, 18.4, 1], [15.6, 18.7, 1], [16.0, 19.4, 1], [16.0, 25.4, 3], [17.0, 12.1, 1], [24.1, 10.4, 3], [24.6, 10.9, 1], [26.1, 30.5, 2], [306.1, 435.9, 2]], "BEB_cross_section_Å²": {"10 eV": 0.355, "12 eV": 2.06, "15 eV": 5.28, "20 eV": 9.68, "30 eV": 14.6, "50 eV": 17.3, "70 eV": 17.1, "100 eV": 15.6, "200 eV": 11.3, "500 eV": 6.21, "1000 eV": 3.66}, "its_peak": {"eV": 55, "Å²": 17.4}, "BEB_rate_coefficient_for_Maxwellian_electrons_m³_per_s": {"kT = 2 eV": {"value": 1e-15, "with_the_methods'_highest_and_lowest_ionisation_energies": [1e-15, 1.1e-15]}, "kT = 3 eV": {"value": 6.9e-15, "with_the_methods'_highest_and_lowest_ionisation_energies": [6.9e-15, 7e-15]}, "kT = 5 eV": {"value": 3.7e-14, "with_the_methods'_highest_and_lowest_ionisation_energies": [3.7e-14, 3.7e-14]}, "kT = 10 eV": {"value": 1.6e-13, "with_the_methods'_highest_and_lowest_ionisation_energies": [1.6e-13, 1.6e-13]}}, "on_G₀W₀'s_levels": {"G₀W₀_levels_[binding_eV,kinetic_eV,electrons,make-up]": [[8.3, 15.6, 1, "40% I 5p, 31% Sn 5p"], [9.6, 13.5, 3, "100% I 5p"], [9.8, 15.4, 2, "86% I 5p"], [9.9, 13.2, 1, "99% I 5p"], [10.2, 12.0, 1, "87% I 5p"], [10.5, 11.7, 1, "78% I 5p"], [11.0, 13.3, 1, "76% I 5p"], [11.1, 16.1, 1, "46% I 5p, 27% C 2p"], [11.3, 13.3, 1, "78% I 5p"], [11.5, 18.2, 1, "37% I 5p, 36% C 2p"], [14.8, 25.6, 4, "58% C 2p, 36% H 1s"], [15.0, 13.0, 1, "39% Sn 5s, 26% I 5p"], [15.5, 12.4, 1, "46% Sn 5s, 22% I 5p"], [20.8, 10.4, 2, "89% I 5s"], [21.4, 17.3, 2, "62% I 5s"], [22.6, 24.7, 2, "36% C 2s, 27% H 1s"], [280.1, 435.5, 2, "99% C 1s", "DFT's"]], "BEB_cross_section_Å²": {"10 eV": 0.461, "12 eV": 2.61, "15 eV": 6.06, "20 eV": 10.9, "30 eV": 16.3, "50 eV": 19.0, "70 eV": 18.6, "100 eV": 16.9, "200 eV": 12.2, "500 eV": 6.66, "1000 eV": 3.91}, "its_peak": {"eV": 54, "Å²": 19.0}, "BEB_rate_coefficient_for_Maxwellian_electrons_m³_per_s": {"kT = 2 eV": 1.2e-15, "kT = 3 eV": 8e-15, "kT = 5 eV": 4.2e-14, "kT = 10 eV": 1.8e-13}, "agreement": "Its first level, at 8.26 eV, is 2% above ωB97M-V's vertical ionisation energy without its spin–orbit shift. Its peak is 9% above that on Hartree–Fock's levels, and its rate at kT = 3 eV is 16% above theirs."}, "in_ωB97M-V": {"dipole_moment_D": 2.56, "mean_polarisability_Å³": 19.7}, "atoms_in_ωB97X-D3(BJ)_Å": "Sn 0.000 0.000 0.000; C 0.497 -0.741 -1.957; H -0.390 -1.254 -2.332; H 1.332 -1.438 -1.886; H 0.750 0.098 -2.604; I -1.963 1.760 -0.320; I -0.994 -2.050 1.365", "run_times": ["ωB97X-D3(BJ) relaxations of a neutral species, with its vibrations, and its single points in four functionals and with spin–orbit coupling, and its ions at that structure, its Hartree–Fock orbitals and its dipole in small fields, in PySCF (7 atoms): 865 s on 8 vCPUs (AMD EPYC).", "ωB97X-D3(BJ) single points of a neutral and its cation, with the neutral's Hartree–Fock orbitals and G0W0 levels, in PySCF (7 atoms): 52 s on 8 vCPUs (AMD EPYC)."]}